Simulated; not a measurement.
{"formula": "Li2VO2F2", "space_group": "Cm", "property": "effective masses", "method": {"name": "r²SCAN+U without spin–orbit coupling or phonons, as the bare bands' conductivity masses, averaged over each edge's carriers at 300 K", "program": "The DFT code and BoltzTraP2 26.3.1"}, "notes": ["A carrier's mass is the harmonic mean over directions.", "The distance to the next band is the least at one k-point, among the states within 0.1 eV of the edge.", "A density-of-states mass is that of one band with both spins which would hold as many carriers.", "The moments are held in their order, which a real crystal may have lost at 300 K. Another order, even of nearly the same energy, can halve or double a heavy mass.", "Values are capped at 50 mₑ. A heavier mass is only rough, and the interpolation's noise can make it far too light.", "These masses can depend strongly on the U, and with the same U two codes differed by a quarter in one of our tests. Real carriers in such a crystal may hop as small polarons, which are left out.", "Coordinates of k are in the reciprocal axes of the conventional cell.", "The remaining notes are on the crystal's structure and ground state.", "In our tests on oxides, the gap in r²SCAN with a U missed measured ones by 0.5 eV on average, and was about as often too wide as too narrow.", "r²SCAN+U can choose the wrong magnetic order, or give one to a crystal that really has none.", "With a U, an order of the d orbitals can distort a crystal far more than it really does."], "caution": "Some of these results are doubtful; see the notes after them.", "values": {"electron_mass_mₑ": 20, "electron_masses_by_direction_mₑ": {"at 10° from c": 10, "along b": 23, "at 10° from the normal to the bc plane": "over 50"}, "electron_density_of_states_mass_mₑ": 7.7, "effective_density_of_conduction_states_at_300_K_per_cm3": 5.4e+20, "conduction_bottom_at": "Γ", "distance_to_the_next_conduction_band_of_its_spin_eV": 0.62, "distance_to_the_conduction_bottom_of_the_other_spin_eV": 0.6, "hole_mass_mₑ": 8.0, "hole_masses_by_direction_mₑ": {"along b": 3.8, "at 2° from the normal to the bc plane": 13, "at 2° from c": 28}, "hole_density_of_states_mass_mₑ": 5.8, "effective_density_of_valence_states_at_300_K_per_cm3": 3.5e+20, "valence_top_at": "zone-boundary point k = (1, 0, 0)", "distance_to_the_next_valence_band_of_its_spin_eV": 0.23, "distance_to_the_valence_top_of_the_other_spin_eV": 2.26}, "structure": {"cell": {"a": 9.983, "b": 5.735, "c": 5.831, "beta": 124.45}, "sites": [["Li", "2a", 0, 0, 0], ["Li", "2a", 0.3594, 0, 0.5981], ["Li", "4b", 0.1178, 0.2387, 0.5962], ["V", "2a", 0.3685, 0, 0.1143], ["V", "2a", 0.7399, 0, 0.2216], ["O", "2a", 0.6157, 0, 0.3401], ["O", "2a", 0.6261, 0, 0.8791], ["O", "4b", 0.364, 0.2477, 0.3365], ["F", "2a", 0.1267, 0, 0.8531], ["F", "2a", 0.1286, 0, 0.3827], ["F", "4b", 0.3636, 0.2296, 0.859]], "relaxed_in": "r²SCAN+U (U = 1 eV on V)", "starting_structure": "a calculated one from the Materials Project"}, "ground_state": {"method": "r²SCAN+U", "program": "dft", "energy_above_hull_meV_per_atom": 31, "magnetic_order": "ferromagnetic", "kind_of_order_is_decided_in_this_method": false}, "notes_on_the_results": {"notes": ["Electrons, whose edge lies at Γ: 10.5 mₑ at 10° from c, 23.2 along b and 65 at 10° from the normal to the bc plane, with a harmonic mean of 19.6. Their density-of-states mass, that of one band with both spins which would hold as many carriers as all their valleys do, is 7.73 mₑ. At the edge's own wavevector, the next band of its spin lies 0.68 eV higher. Among the states within 0.1 eV of the edge, that vertical distance falls to about 0.62 eV. The other spin's edge lies about 0.60 eV higher.", "HSE06 puts the conduction bottom at zone-boundary point k = (1, 0, 0), so the electrons' masses may differ from these.", "The gap of these bands, 1.33 eV, is well under HSE06's, 2.72, but HSE06 can overstate the gaps of such compounds, so either may be the nearer.", "The remaining notes are on the crystal's structure and ground state.", "The crystal's structure is within 0.1 Å of space group R3m.", "The crystal's relaxation began in space group R3m with 14 atoms in the primitive cell, and didn't keep that symmetry.", "Learned potentials relaxed some other structures of this formula and put them higher, and DFT didn't calculate them, so one may still be lower.", "The magnetic order is undecided, since the lowest states are too close to rank with confidence.", "The gap depends on the order: in r²SCAN+U and on the same k-points, another state, with opposed spins and no net moment, has a gap that is 0.09 eV wider."], "on_the_method": {"known_error": "We have no test on magnets or on bands as narrow as its electrons' and holes', whose masses depend strongly on the functional and the U, and whose real carriers often hop as small polarons."}}, "run_times": {"this_property": ["r²SCAN+U single point with band energies, 4 runs (14 atoms, 320 k-points, spin-polarised): from 35 s (bands at 100 k-points) to 62 s (bands at 288 k-points) on 16 vCPUs (Intel Xeon), summing to 3.3 min.", "BoltzTraP2, band interpolation and Boltzmann transport (14 atoms, 3 bands, 348 irreducible k-points): 3 s on 4 vCPUs (AMD EPYC).", "Together these used 52 vCPU-minutes."]}}